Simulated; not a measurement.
{"formula": "Cs2CaYbAs2", "space_group": "P-4m2", "property": "optical response and colour of a metal", "method": {"name": "r²SCAN+rVV10", "program": "dft", "known_error": "In our tests on 21 metals, its reflectance near 633 nm missed the measured one by 4 percentage points in the median, but by 19 to 28 in copper, TiN and AuAl₂, and in an earlier test by 38 in VN."}, "notes": ["The spectrum is that of independent particles, without local fields or spin–orbit coupling. The free electrons' damping isn't calculated, but taken as 0.1 eV. The transitions between bands are smeared by 0.1 eV, and their lifetimes, which would smooth peaks and dips, are left out.", "A reflectance is a flat surface's at normal incidence, and the colour is that of its mirror reflection in daylight. They and ε are means over polarisations. The film is free-standing and has that mean ε, and the sunlight is AM1.5G. The sphere is far smaller than the wavelength, and a value for a range is a mean over photon energy.", "Correlation, which makes the electrons of a narrow f band heavier, is left out, so the real plasma energies are probably lower. r²SCAN+rVV10 misplaces the f levels of Yb, so the transitions from or to them are unreliable.", "The remaining notes are on the crystal's structure and ground state.", "r²SCAN binds trivalent Yb too weakly, by about 0.6 eV for each Yb atom beyond its usual error, and divalent YbCl₂ by 0.4, in our tests against measurement."], "caution": "Some of these results are doubtful; see the notes after them.", "values": {"unscreened_plasma_energy_of_free_electrons_eV": null, "polarisation_of_plasmon_and_onset": "none, as they are those of the mean ε", "lowest_plasmon_eV": null, "interband_onset_eV": 0.55, "reflectance_percent": {"450 nm": 29, "550 nm": 24, "633 nm": 20, "650 nm": 20}, "permittivity_at_633_nm": {"ε1": 7.0, "ε2": 0.53}, "interband_ε2": {"0.5 eV": 0.71, "0.75 eV": 2.3, "1 eV": 3.2, "1.25 eV": 2.2, "1.5 eV": 1.2, "2 eV": 0.54, "3 eV": 6.2, "5 eV": 4.9}, "colour_CIELAB": {"L*": 56, "a*": -1, "b*": -9, "C*": 9}, "sunlight_absorbed_by_an_opaque_piece_percent": 77, "daylight_through_a_10_nm_film_percent": 78, "width_of_hyperbolic_range_eV": 0.0, "absorption_of_a_small_sphere_in_water_um2_per_um3": {"400 to 700 nm": 3.6, "700 to 1350 nm": 2.8}, "mean_interband_ε2_from_800_to_2500_nm": 2.1}, "structure": {"cell": {"a": 5.116, "c": 8.222}, "sites": [["Cs", "2g", 0, 0.5, 0.3747], ["Ca", "1a", 0, 0, 0], ["Yb", "1b", 0.5, 0.5, 0], ["As", "2g", 0, 0.5, 0.8237]], "relaxed_in": "r²SCAN+rVV10", "starting_structure": "a calculated one from the Open Quantum Materials Database"}, "ground_state": {"method": "r²SCAN+rVV10", "program": "dft", "energy_above_hull_meV_per_atom": 6, "magnetic_order": "none"}, "notes_on_the_results": {"notes": ["In this method it is a semimetal, whose few free carriers depend on how the Fermi level is smeared. Their plasma energy comes out about 0.5 eV (0.6 across c and 0.4 along c), which is too rough to count as a value, and the plasmon gets none either.", "Up to 8 eV, the mean ε₂ of the transitions between bands has local peaks of 3.3 at 1.0 eV and 10 at 4.4 eV. It first reaches 1 at 0.55 eV.", "Between 0.5 and 5 eV, a small sphere of it in water absorbs with its most prominent peak at 1.16 eV, where its cross-section for each volume is 3.7 μm² per μm³ and ε is 5.6 + 2.9i for the polarisation that absorbs most. By 5 eV that cross-section has risen further, to 79. The sphere's plasmon needs ε₁ near −3.5 and a small ε₂.", "From 7.34 eV to 8 eV, the highest that is looked at, ε₁ is negative for one polarisation and positive for another, and that is the widest of several such stretches. But to count as hyperbolic it has to be larger in size than ε₂ in both, and no such range is 0.05 eV wide. Within that stretch it comes nearest at 7.64 eV, where ε is 0.62 + 2.0i across c and −0.57 + 1.8i along c.", "The remaining notes are on the crystal's structure and ground state.", "r²SCAN puts ytterbium's filled 4f states too high, which often closes a gap. In that functional the crystal's electrons nearly fill whole bands, so the real one may well be a semiconductor.", "Spin–orbit coupling takes the ground state's density of states at the Fermi level from 0.22 to 6.60 per eV per atom. So large a change may come from a sharp peak, and is then unreliable."]}, "run_times": {"this_property": ["r²SCAN+rVV10 single point with independent-particle optics (6 atoms, 294 k-points, 147-point k-mesh for the optics, 110 bands, k·p interpolation between the k-points): 82 s on 4 vCPUs (Intel Xeon)."]}}